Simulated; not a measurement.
{"formula": "YCo2RuC", "space_group": "P4/mmm", "property": "electric field gradients and quadrupole couplings", "method": {"name": "r²SCAN", "program": "dft", "known_error": "In our tests on 74 crystals, none a known magnet or with a U, 83 quadrupole couplings lay typically 10% from the measured ones, but small ones can be far off, and in four salts with nearly degenerate d orbitals Fe's Mössbauer splittings were mostly 1.6 to 3 times too large."}, "notes": ["The gradients are for atoms at rest. Vzz is the tensor's principal value of largest size. A coupling is the size of eQVzz/h, for the isotope's tabulated quadrupole moment Q (Stone, IAEA, INDC(NDS)-0833, 2021).", "The gradients are those of the magnetic state, whose order, uneven filling of the orbitals or slight distortion can give a site a gradient or an asymmetry that the structure's symmetry forbids. Where it makes a site's atoms differ, the largest is given. An NQR line leaves out the hyperfine field of that order, which would split it.", "The remaining notes are on the crystal's structure and ground state.", "r²SCAN puts the magnetic metals Cr, Fe and Co too low in energy beside many of their compounds, so one that has been made can seem unstable, most of all where that element is among its competing phases.", "r²SCAN can give a metal moments that are too large, or that the real one lacks, and can choose the wrong order."], "caution": "Some of these results are doubtful; see the notes after them.", "values": {"sites": {"Y": {"Vzz_1e21_V_per_m2": 4.39, "asymmetry": 0.0}, "Co": {"Vzz_1e21_V_per_m2": -1.85, "asymmetry": 0.04, "Vzz_axis": "at right angles to c (towards a neighbouring C)", "isotope": "59Co", "quadrupole_coupling_size_MHz": 18.8, "highest_NQR_line_MHz": 4.03}, "Ru": {"Vzz_1e21_V_per_m2": -7.62, "asymmetry": 0.0, "isotope": "101Ru", "quadrupole_coupling_size_MHz": 84.7, "highest_NQR_line_MHz": 25.4}, "C": {"Vzz_1e21_V_per_m2": -0.54, "asymmetry": 0.0}}}, "structure": {"cell": {"a": 3.961, "c": 4.095}, "sites": [["Y", "1a", 0, 0, 0], ["Co", "2e", 0, 0.5, 0.5], ["Ru", "1c", 0.5, 0.5, 0], ["C", "1d", 0.5, 0.5, 0.5]], "relaxed_in": "r²SCAN", "starting_structure": "a calculated one from the Alexandria database"}, "ground_state": {"method": "r²SCAN", "program": "dft", "energy_above_hull_meV_per_atom": 146, "magnetic_order": "antiferromagnetic"}, "notes_on_the_results": {"notes": ["Among the atoms of Co, Vzz lies along 2 different directions.", "By Löwdin's projections, Co's d orbitals hold 7.82 electrons, and dxy + dx²−y² − (dxz + dyz)/2 − dz² is +0.27, with z along the axis of Vzz. These counts move charge from anions to cations, so they compare only between sites with like neighbours, and to about 0.03 electron. A positive imbalance makes Vzz more positive, but uneven p orbitals, which aren't counted, often outweigh it.", "At Y, Ru and C, a coarser mesh of k-points may change the gradient by up to a quarter, or by 0.04 × 10²¹ V/m² where it is small."]}, "run_times": {"this_property": ["r²SCAN single point with electric field gradients, 2 runs (10 atoms, spin-polarised): 44 s (1,440 k-points) and 50 s (3,072 k-points) on 16 vCPUs (Intel Xeon).", "r²SCAN single point (10 atoms, 648 k-points, spin-polarised): 76 s on 4 vCPUs (Intel Xeon).", "Together these used 30 vCPU-minutes."]}}